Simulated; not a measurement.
{"fragment": "cyclo[C(CCH3)CCHCHCH]", "formula": "C7H6", "face": "NiSi(111)", "about": "Part of a network of reactions for the thermal atomic layer deposition of NiSi on itself. The slab was cut from the crystal at rev-vdW-DF2's lattice (a = 5.156, b = 3.364, c = 5.600 Å), and is 8.2 Å thick, with its lowest 57% of atoms held and Ni and Si outermost. In rev-vdW-DF2 it had the lowest surface energy, by only 1 to 3%, of 39 endings of 9 low-index faces that aren't polar, each in its smallest cell, at chemical potentials midway between those of the film's equilibria with its two neighbouring solids. In rev-vdW-DF2's tests of this slab with Cl, CO and an adatom, a finer k-mesh than the energies' moved an energy of adsorption by up to 0.01 eV (0.8%), a wider cell (where the site was the same) by 0.009 eV (0.7%), and more held layers by 0.03 eV (2.3%), where the percentages are of those energies' mean size.", "method": "Plane-wave PAW DFT. rev-vdW-DF2 made the structures and vibrations, from starts that learned potentials proposed, and r²SCAN+rVV10, optB88-vdW and RPBE are single points on those structures. optB88-vdW is close kin to rev-vdW-DF2, so their agreement shows little, and RPBE has no dispersion, so it binds large fragments too weakly. A star marks what is adsorbed. Each fragment is alone in its cell on a clean face, where a film that grows is crowded and rough. Energies are electronic, with no zero-point energy unless they say so. The slab is Ni42Si48, with its lowest 51 atoms held, in a cell of 1.16 nm² by 25 Å, with a dipole correction. Its k-mesh is 2×2 shifted for structures and 3×3 shifted for energies, which are extrapolated from a Gaussian smearing of 0.2 eV. Each energy had a search for lower electronic states. rev-vdW-DF2's also tested for a magnet, and the other methods have spin only where it found one. Free molecules and solids were relaxed in rev-vdW-DF2 too, in cells and meshes of their own, and each method has one cutoff for them and the slab. Atoms count as bonded within 1.22 times the sum of their covalent radii plus 0.1 Å, and hollows of different stacking aren't told apart. Wavenumbers are with the slab held still, so by the reduced mass the stretch of a bond to one of its atoms is too low, by up to about half where that atom is much the lighter.", "search": "The learned potential PET-MAD relaxed 112 starts, which were made by docking it at random sites. It then tried 96 changes to the lowest. Another learned potential relaxed 144 more starts. DFT relaxed 5 of the proposed structures.", "known_errors": ["Against 9 binding energies of H, O and small molecules on Ru, Rh and Ir, derived from measurements, the mean absolute error was 0.33 eV (29% of the mean size) in rev-vdW-DF2, 0.49 (43%) in r²SCAN+rVV10, 0.33 (29%) in optB88-vdW and 0.29 (25%) in RPBE. In rev-vdW-DF2, all of them were too strong. RPBE's error is mostly that of NH₃ and two alkanes, which it binds too weakly or not at all. In rev-vdW-DF2, 7 differences between them of over 0.2 eV (0.61 on average) were 25% off, and 100% had the right sign. So rev-vdW-DF2 missed our pass mark (0.2 eV and 25%, with differences under 50% off and 85% right in sign). Trends between faces are barely tested. No measured case had a halogen, a precursor or a large ligand, or was on Mo or a compound.", "A random 75 early fragments were searched again, about three times as hard and from another seed. In rev-vdW-DF2 that found a state over 0.1 eV lower (3% of a mean formation energy) in 6 of them, by at most 0.8 eV. The larger ones among them had had about 50 to 65 starts on PET-MAD, where later ones have 112."], "first_starts_that_became_something_else_on_PET-MAD": {"[CH3][C]1[C]2[CH][CH][CH][C]12*": 4, "cyclo[C(CCH3)CCHCCH]* + H*": 1}, "formation_energy_eV": {"reaction": "7 CH4(g) → cyclo[C(CCH3)CCHCHCH]* + 11 H2(g)", "rev-vdW-DF2": 7.05, "r²SCAN+rVV10": 7.92, "optB88-vdW": 6.99, "RPBE": 8.96, "range": "1.97 eV, 25% of their mean size (0.93 eV without RPBE)", "signs": "agree"}, "in_rev-vdW-DF2": {"bonded": "C to 1 Ni and 1 Si; C to 2 Si", "bonds_to_the_slab_Å": {"C5–Si(s)": [1.84], "C5–Ni(s)": [2.36], "C7–Si(s)": [1.96, 1.98]}, "own_bonds_Å": {"C1–C5": 1.51, "C5–C6": 1.43, "C6–C7": 1.51, "C7–C8": 1.46, "C8–C10": 1.38, "C6–C12": 1.4, "C10–C12": 1.42}, "bader_charge_e": -1.85, "bader_charges_e": {"C1": 0.03, "C5": -0.77, "C6": -0.03, "C7": -1.12, "C8": -0.04, "C10": -0.02, "C12": -0.04}, "work_function_eV": {"clean": 4.92, "with_it": 4.39}, "d_band_centre_of_the_bonded_atoms_when_clean_eV": -2.02, "largest_move_of_a_slab_atom_Å": 0.2, "wavenumbers_cm-1": "60 85 124 184 218 254 256 288 309 408 497 568 660 721 728 801 808 901 916 975 1011 1047 1075 1093 1102 1222 1270 1348 1366 1385 1419 1431 1473 2911 2967 2997 3110 3124 3135", "poses_and_their_eV_above_it_on_the_structures_mesh": [["C to 1 Ni and 1 Si; C to 2 Si", 0.0], ["C to 1 Ni and 1 Si (×2); C to 1 Ni; C to 1 Si", 0.03], ["C to 2 Si; C to 1 Ni and 1 Si", 0.12], ["C to 1 Ni and 1 Si; C to 2 Si; C to 1 Si", 0.15]], "structure_Å": "C1 0.00 0.00 2.59; H2 0.30 -0.93 3.11; H3 0.90 0.44 2.13; H4 -0.35 0.71 3.36; C5 -1.09 -0.26 1.58; C6 -2.29 -0.87 2.05; C7 -3.46 -1.34 1.21; C8 -4.36 -1.96 2.17; H9 -5.32 -2.40 1.92; C10 -3.82 -1.88 3.44; H11 -4.29 -2.26 4.35; C12 -2.57 -1.23 3.38; H13 -1.91 -1.05 4.22; Ni(s) -0.41 -1.65 -0.19; Si(s) -1.06 0.61 -0.05; Si(s) -4.25 -0.18 -0.18; Si(s) -2.60 -2.36 -0.23"}, "run_times": ["a search for a fragment's poses with the learned potential PET-MAD (103 atoms): 1,149 s on 16 vCPUs (AMD EPYC).", "relaxations with a learned potential, and not DFT (103 atoms): 22 s on one shared H100.", "rev-vdW-DF2 relaxation of a slab, 6 runs (90 to 103 atoms): 40 to 248 s each on 16 vCPUs (AMD EPYC).", "rev-vdW-DF2 single point on a slab, with a search for lower electronic states, 4 runs (90 to 103 atoms): 27 to 459 s each on 16 vCPUs (AMD EPYC).", "r²SCAN+rVV10 single point on a slab, with a search for lower electronic states, 2 runs (90 to 103 atoms): 126 to 248 s each on 16 vCPUs (AMD EPYC).", "optB88-vdW single point on a slab, with a search for lower electronic states, 2 runs (90 to 103 atoms): 44 to 183 s each on 16 vCPUs (AMD EPYC, Intel Xeon).", "RPBE single point on a slab, with a search for lower electronic states, 2 runs (90 to 103 atoms): 29 to 65 s each on 16 vCPUs (AMD EPYC).", "rev-vdW-DF2 force constants of an adsorbate by finite differences in the DFT code, 3 runs (103 atoms): 555 to 757 s each on 16 vCPUs (AMD EPYC)."]}